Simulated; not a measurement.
{"formula": "Sr2YAlTe5", "space_group": "Cmc2_1", "property": "point defect", "of": {"defect": "Sr vacancy", "site": ["Sr", "4a", 0, 0.1196, 0]}, "method": {"name": "HSE06 supercell at one k-point, with the atoms held where r²SCAN+rVV10 left them after a search in PBEsol, and corrected for its size", "program": "VASP 6.6.1, with our DFT code for the band gap and the permittivities, and pydefect 0.10.1 for the correction", "known_error": "This sort of defect wasn't checked systematically, but donors' levels deeper than 0.1 eV were 0.3 eV from measured ones on average, and anion vacancies' 0.5 eV; it binds localised holes less deeply than our study in r²SCAN, by up to 2 eV in the widest gaps."}, "notes": ["Charges from +2 to −2 were calculated, in a supercell of 54 atoms whose images lie 11.9 Å apart. There, at one mean-value k-point, away from Γ, VASP relaxed 36 defect structures with PBEsol, and then, with r²SCAN+rVV10, the best at each charge that the defect held. A relaxation stops, often at its first step in the second functional, once it is predicted to gain under 4 meV more in the first or 8 meV in the second, and that gain is counted. One that runs out of steps may have up to 50 meV left. The size correction (after Kumagai and Oba) uses a static permittivity of 13.4 to 14.5 by axis. Of two sites it is on the one that is lowest at a charge of −2, by 0.02 eV in PBEsol. Its other charges were started only there, and on another site its levels may differ.", "The remaining notes are on the crystal's structure and ground state.", "The gap in r²SCAN+rVV10 is typically 20 to 30% too narrow, by our tests.", "With spin–orbit coupling a gap in r²SCAN+rVV10 is usually too narrow, so it needn't be nearer the real one than the gap without."], "caution": "Some of these results are doubtful; see the notes after them.", "structure": {"cell": {"a": 4.361, "b": 19.802, "c": 13.788}, "sites": [["Sr", "4a", 0, 0.1196, 0], ["Sr", "4a", 0, 0.1237, 0.3566], ["Y", "4a", 0, 0.2044, 0.6563], ["Al", "4a", 0, 0.4393, 0.255], ["Te", "4a", 0, 0.0429, 0.6451], ["Te", "4a", 0, 0.2945, 0.0046], ["Te", "4a", 0, 0.3124, 0.3172], ["Te", "4a", 0, 0.3554, 0.6767], ["Te", "4a", 0, 0.5014, 0.4177]], "relaxed_in": "r²SCAN+rVV10", "starting_structure": "a calculated one from the Alexandria database"}, "values": {"host_band_gap_eV": 1.76, "stable_charges": [2, 0, -2], "further_charges_may_be_stable": true, "transition_levels": [{"charges": "+2/0", "above_valence_band_eV": 0.21, "below_conduction_band_eV": 1.55}, {"charges": "0/-2", "above_valence_band_eV": 0.49, "below_conduction_band_eV": 1.28}]}, "ground_state": {"method": "r²SCAN+rVV10", "program": "our DFT code", "energy_above_hull_meV_per_atom": 9, "magnetic_order": "none"}, "notes_on_the_results": {"notes": ["VASP then ran HSE06 on five of the defect's structures and on the perfect cell, with the atoms held. Those are the states that were stable in r²SCAN or might become so, and the hybrid hasn't tested any other charge. The valence-band top is the perfect cell's highest level, moved by r²SCAN's step from its k-point to the true top, and the gap of 1.8 eV is HSE06's by our DFT code. These values leave out spin–orbit coupling, which narrows the ground state's gap by 0.24 eV.", "As the Fermi level rises through the gap, the defect's charge goes from +2 to 0, then −2. (+2/0) lies 0.21 eV above the valence-band top and 1.55 eV below the conduction-band bottom. It takes more than one electron at once, and there the charge +1 lies at most 0.21 eV higher (which is what a free hole adds to the charge of 0), so the size of any negative U isn't known. (0/−2) lies 0.49 eV above the valence-band top and 1.28 eV below the conduction-band bottom. It takes more than one electron at once, but there the charge −1 lies 0.09 eV higher, so near that a negative U isn't shown.", "Counting from the valence-band top, the study from r²SCAN+rVV10's energies, in the same gap, has (+2/0) at 0.18 eV; (0/−1) unsettled at 0.24 eV; (−1/−2) at 0.62 eV. That study's energy at a charge of −1 isn't plain r²SCAN's, whose self-interaction tends to spread a carrier. The trapped hole's energy is taken from its orbital, as calculated in the same structure without that carrier.", "At a charge of −2, its 8 nearest Te (at first 3.31 to 3.79 Å away) move about 0.05 Å outwards. At a charge of 0, its 8 nearest Te (at first 3.31 to 3.79 Å away) move by up to 0.2 Å outwards and 0.5 Å inwards, and two Te have formed a bond of 2.84 Å. At a charge of +2, one Te atom nearby moves 2.7 Å, into the empty site, and then has 3 Te at 2.82 to 3.37 Å.", "With self-interaction taken out, the study in r²SCAN traps a hole 0.62 eV from the valence-band top, at a charge of −1. Methods can differ by half an eV or more on such a carrier, even on one structure.", "At a charge of 0 or above, the vacancy's holes can bond the anions around it in many ways. So further starting structures brought those anions together, or moved one towards the empty site. The most promising new structures, if any, were also relaxed in r²SCAN+rVV10, and count where it finds them clearly lower. A still lower one isn't ruled out. That near the valence-band top, and at so high a charge, (+2/0) may not lie in the gap at all, given the error of the correction for the cell's size.", "At a charge of +2 it has in effect become Te on Sr's site beside a vacancy of Te. No barrier to that change was calculated, so a plain vacancy may persist, with other levels. Only the nearest neighbours are listed, so longer bonds may be left out."]}, "run_times": {"this_property": ["Our DFT code, r²SCAN single point, 2 runs (18 atoms): 27 s (20 k-points) and 69 s (80 k-points) on 4 vCPUs (AMD EPYC).", "Our DFT code, r²SCAN single point with band energies (18 atoms, 20 k-points, bands at 54 k-points): 29 s on 16 vCPUs (AMD EPYC).", "Our DFT code, r²SCAN single point with band energies, 3 runs (18 atoms): from 31 s (20 k-points, bands at 10 k-points) to 64 s (60 k-points, bands at 4 k-points) on 4 vCPUs, summing to 2.1 min.", "Our DFT code, HSE06 single point (18 atoms, 24 k-points): 4.6 min on 32 vCPUs (Intel Xeon).", "Our DFT code, r²SCAN DFPT Γ-point phonons, permittivity and Born charges with their ground state (18 atoms, 24 k-points, 162-point k-mesh for the density and further k-points of its own for the field's response): 4.7 min on 16 vCPUs (Intel Xeon).", "pydefect, finite-size charge corrections, 35 runs: 2 to 3 s each on 4 vCPUs, summing to 85 s.", "Its runs, timed or not, include those on the perfect crystal, and the semilocal search for the defect's structures."]}}